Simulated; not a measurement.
{"formula": "Mg4TiZn5", "space_group": "P4/mmm", "property": "Bader charges", "method": {"name": "r²SCAN, with Bader's analysis of the density", "program": "our DFT code", "known_error": "In our tests on over 100 crystals, our DFT code's and VASP's mean charges of an element differed by 0.01 e in the median, and by about 0.3 e at most, in perchlorates, where our DFT code's match a calculation with all the electrons."}, "notes": ["Sites are numbered by element in the order of the structure's list, and are given only where an element's atoms differ by 0.05 e or more.", "A Bader charge is not an oxidation state: in a salt it's usually smaller, and in an alloy it also counts how the atoms share the space.", "Our own script averages the atoms' charges, and gives any maximum of the density on a bond between two like atoms of a non-metal or metalloid to those atoms.", "Electrons between the atoms, as in an electride, count as an atom's unless the density has a maximum there."], "structure": {"cell": {"a": 3.065, "c": 17.919}, "sites": [["Mg", "2g", 0, 0, 0.1934], ["Mg", "2g", 0, 0, 0.3968], ["Ti", "1a", 0, 0, 0], ["Zn", "1d", 0.5, 0.5, 0.5], ["Zn", "2h", 0.5, 0.5, 0.0924], ["Zn", "2h", 0.5, 0.5, 0.2946]], "relaxed_in": "r²SCAN", "starting_structure": "a calculated one from the Alexandria database"}, "values": {"mean_charges_e": {"Mg": 1.53, "Ti": 1.03, "Zn": -1.43}, "charges_of_unlike_sites_e": {"Zn1": -1.49, "Zn2": -1.24, "Zn3": -1.59}, "mean_basin_volumes_Å3": {"Mg": 6.4, "Ti": 12.5, "Zn": 26.0}}, "ground_state": {"method": "r²SCAN", "program": "our DFT code", "energy_above_hull_meV_per_atom": 63, "magnetic_order": "none"}, "run_times": {"this_property": ["Our DFT code, r²SCAN single point with Bader charges (10 atoms, 512 k-points): 25 s on 4 vCPUs (AMD EPYC)."]}}